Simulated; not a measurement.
{"formula": "BaZn2GaSn", "space_group": "I4mm", "property": "optical response and colour of a metal", "method": {"name": "r²SCAN", "program": "dft", "known_error": "In our tests on 21 metals, its reflectance near 633 nm missed the measured one by 4 percentage points in the median, but by 19 to 28 in copper, TiN and AuAl₂, and in an earlier test by 38 in VN."}, "notes": ["The spectrum is that of independent particles, without local fields or spin–orbit coupling. The free electrons' damping isn't calculated, but taken as 0.1 eV. The transitions between bands are smeared by 0.1 eV, and their lifetimes, which would smooth peaks and dips, are left out.", "A reflectance is a flat surface's at normal incidence, and the colour is that of its mirror reflection in daylight. They and ε are means over polarisations. The film is free-standing and has that mean ε, and the sunlight is AM1.5G. The sphere is far smaller than the wavelength, and a value for a range is a mean over photon energy.", "The lowest plasmon is taken as the first energy at which ε₁ rises through zero with an ε₂ under 2, or under 5 if that zero is sharp. The strongest peak of energy loss can lie far higher. Over 8 eV ε₁ often grazes zero, so the plasmon can be many eV wide, and another zero could have counted. Its energy hasn't been tested against measurement."], "values": {"unscreened_plasma_energy_of_free_electrons_eV": 4.59, "least_unscreened_plasma_energy_over_polarisations_eV": 4.11, "polarisation_of_plasmon_and_onset": "across c", "lowest_plasmon_eV": 11.48, "interband_onset_eV": null, "reflectance_percent": {"450 nm": 56, "550 nm": 54, "633 nm": 51, "650 nm": 50}, "permittivity_at_633_nm": {"ε1": 5.8, "ε2": 21}, "interband_ε2": {"0.5 eV": 53, "0.75 eV": 22, "1 eV": 14, "1.25 eV": 15, "1.5 eV": 19, "2 eV": 20, "3 eV": 17, "5 eV": 5.8}, "colour_CIELAB": {"L*": 78, "a*": -2, "b*": -3, "C*": 4}, "sunlight_absorbed_by_an_opaque_piece_percent": 44, "daylight_through_a_10_nm_film_percent": 20, "width_of_hyperbolic_range_eV": 0.0, "absorption_of_a_small_sphere_in_water_um2_per_um3": {"400 to 700 nm": 13, "700 to 1350 nm": 7.1}, "mean_interband_ε2_from_800_to_2500_nm": 21}, "structure": {"cell": {"a": 4.603, "c": 11.23}, "sites": [["Ba", "2a", 0, 0, 0], ["Zn", "4b", 0, 0.5, 0.2341], ["Ga", "2a", 0, 0, 0.6216], ["Sn", "2a", 0, 0, 0.3714]], "relaxed_in": "r²SCAN", "starting_structure": "a calculated one from the Open Quantum Materials Database"}, "ground_state": {"method": "r²SCAN", "program": "dft", "energy_above_hull_meV_per_atom": 26, "magnetic_order": "none"}, "notes_on_the_results": {"notes": ["The free electrons' plasma energy is 4.59 eV (4.8 across c and 4.1 along c). The plasmon is given for light polarised across c, where the crystal conducts best. That polarisation's ε₁ first rises through zero at 1.29 eV, but with an ε₂ of 12 that is too damped to count as a plasmon. The lowest zero that is sharp, or has little loss, is the plasmon at 11.48 eV.", "Up to 8 eV, the mean ε₂ of the transitions between bands has a local peak of 24 at 2.4 eV. For light polarised across c, the ε₂ of the transitions between bands is already over 1 at 0.3 eV, the lowest energy that is looked at, so no onset is given. A clear window, in which it stays under 1 just above the plasmon, is looked for only where the plasmon lies under 5 eV.", "At 633 nm, depending on the polarisation, it reflects 49% across c and 55% along c, a contrast of 7 points by the unrounded values.", "Between 0.5 and 5 eV, a small sphere of it in water absorbs with its most prominent peak at 1.25 eV, where its cross-section for each volume is 8.7 μm² per μm³ and ε is −1.8 + 12i for the polarisation that absorbs most. By 5 eV that cross-section has risen further, to 89. The sphere's plasmon needs ε₁ near −3.5 and a small ε₂.", "From 0.94 eV to 1.29 eV, ε₁ is negative for one polarisation and positive for another, and that is the widest of several such stretches. But to count as hyperbolic it has to be larger in size than ε₂ in both, and no such range is 0.05 eV wide. Within that stretch it comes nearest at 1.12 eV, where ε is −7.9 + 13i across c and 9.3 + 22i along c."]}, "run_times": {"this_property": ["r²SCAN single point with independent-particle optics (5 atoms, 512 k-points, 70 bands, k·p interpolation between the k-points): 72 s on 4 vCPUs (AMD EPYC)."]}}